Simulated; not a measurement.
{"formula": "NaAgRuF6", "space_group": "P-31c", "property": "a calculation that gave no result", "of": {"calculation": "magnetocrystalline anisotropy", "settings": {"functional": "r2SCAN", "self-consistent": false}}, "method": {"name": "magnetocrystalline anisotropy, for the crystal as relaxed in r²SCAN", "program": "dft"}, "notes": ["The remaining notes are on the crystal's structure and ground state.", "r²SCAN can choose the wrong magnetic order, or give one to a crystal that really has none."], "caution": "The crystal's structure or ground state is in some doubt; see the notes after the results.", "structure": {"cell": {"a": 5.648, "c": 9.503}, "sites": [["Na", "2c", "1/3", "2/3", 0.25], ["Ag", "2b", 0, 0, 0], ["Ru", "2d", "2/3", "1/3", 0.25], ["F", "12i", 0.0473, 0.3865, 0.6358]], "relaxed_in": "r²SCAN", "starting_structure": "a calculated one from the Alexandria database"}, "ground_state": {"method": "r²SCAN", "program": "dft", "energy_above_hull_meV_per_atom": 16, "magnetic_order": "ferromagnetic", "kind_of_order_is_decided_in_this_method": false}, "notes_on_the_results": {"notes": ["The anisotropy is not settled, since second variation couldn't be solved, and self-consistent runs alone aren't made for an order of so low a symmetry. The finest k-mesh has 75 points, with a smearing of 0.05 eV.", "The remaining notes are on the crystal's structure and ground state.", "The magnetic order is undecided, since the lowest states are too close to rank with confidence.", "The gap depends on the order: in r²SCAN and on the same k-points, another state, with opposed spins and no net moment, has a gap that is 0.11 eV wider.", "A distortion to a lower symmetry strains the crystal by up to 0.9% and shifts atoms by up to 0.05 Å, which is averaged out in the structure that is given.", "Without a U, the gap in r²SCAN of a compound with moments on an open d shell can be several times too narrow.", "The ground state leaves out spin–orbit coupling, which is strong on Ru, and can change or remove the moments, and with them the order and any gap."]}, "run_times": {"this_calculation": ["r²SCAN single point with force-theorem magnetic anisotropy, stopped by an error (18 atoms, 75 k-points, spin-polarised): 43 s on 16 vCPUs (Intel Xeon).", "r²SCAN single point (18 atoms, 75 k-points, spin-polarised): 21 s on 16 vCPUs (Intel Xeon).", "pymatgen, Ewald sums of magnetic dipoles: 1 s on 4 vCPUs (Intel Xeon).", "Together these used 17 vCPU-minutes."]}}